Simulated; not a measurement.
{"formula": "BaAu6Bi2", "space_group": "Immm", "property": "Bader charges", "method": {"name": "r²SCAN+rVV10, with Bader's analysis of the density", "program": "our DFT code", "known_error": "In our tests on over 100 crystals, our DFT code's and VASP's mean charges of an element differed by 0.01 e in the median, and by about 0.3 e at most, in perchlorates, where our DFT code's match a calculation with all the electrons."}, "notes": ["Sites are numbered by element in the order of the structure's list, and are given only where an element's atoms differ by 0.05 e or more.", "A Bader charge is not an oxidation state: in a salt it's usually smaller, and in an alloy it also counts how the atoms share the space.", "Our own script averages the atoms' charges, and gives any maximum of the density on a bond between two like atoms of a non-metal or metalloid to those atoms.", "Electrons between the atoms, as in an electride, count as an atom's unless the density has a maximum there.", "The values leave out spin–orbit coupling."], "values": {"mean_charges_e": {"Ba": 1.4, "Au": -0.44, "Bi": 0.61}, "charges_of_unlike_sites_e": {"Au1": -0.51, "Au2": -0.4}, "mean_basin_volumes_Å3": {"Ba": 25.3, "Au": 24.5, "Bi": 24.2}}, "structure": {"cell": {"a": 4.306, "b": 7.399, "c": 13.87}, "sites": [["Ba", "2a", 0, 0, 0], ["Au", "4h", 0, 0.1859, 0.5], ["Au", "8l", 0, 0.302, 0.3163], ["Bi", "4j", 0.5, 0, 0.3592]], "relaxed_in": "r²SCAN+rVV10", "starting_structure": "a calculated one from the Alexandria database"}, "ground_state": {"method": "r²SCAN+rVV10", "program": "our DFT code", "energy_above_hull_meV_per_atom": 121, "magnetic_order": "none"}, "run_times": {"this_property": ["Our DFT code, r²SCAN+rVV10 single point with Bader charges (9 atoms, 432 k-points): 19 s on 16 vCPUs (Intel Xeon)."]}}